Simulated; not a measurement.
{"formula": "CeIr3Si2", "space_group": "P6/mmm", "property": "orbital make-up of the electronic states", "method": {"name": "r²SCAN, with Löwdin's projections of the states", "program": "our DFT code", "known_error": "In our tests on 61 crystals, our DFT code and VASP agreed within 0.05 eV on a centre and 1 point on a share nine times in ten, but another choice of orbitals often changes a share by 10 to 60% of itself, and typically moves a centre by 0.1 eV, or by 0.3 for an early metal's d and 0.7 for a metal's p."}, "notes": ["Our DFT code projects the states on free atoms' orbitals, made orthogonal by Löwdin's method, and our own script averages over energy, so counts and shares are approximate.", "A shell's centre is the mean energy of the middle 80% of its filled states, over all its element's atoms, and its marks are the means around their 10% and 90% points. Its count includes its share of the bonds, so a formally empty shell has one too.", "Energies are from the Fermi level, and states are counted down to −12 eV, or −17 for Ce 5d and Si 3p. A shell may have gaps between its marks, so its centre is a mean and needn't be a level. Weight in a distant band can pull a mark far out, and the centre too.", "Densities of states are of both spins, and are converged to about 5%, except beside narrow peaks and in dips. Those at the Fermi level are averaged over about 0.1 eV, so beside a steep edge they take in its tail.", "The rest of the states lies in shells that aren't named, such as most elements' outer s, or in no orbital, as between the atoms. Most metals' empty p shells aren't projected on, so their neighbours' counts and shares take in part of that weight.", "The d shell of Ce is wide enough to take in part of the neighbours' states, so its weight in the filled states and at the Fermi level can be too high.", "These states are calculated without spin–orbit coupling, which would split Ce 4f and Ir 5d.", "The remaining notes are on the crystal's structure and ground state.", "A real form can lie above another if it is made at high pressure or temperature. DFT can also misrank two forms, as r²SCAN puts rutile above anatase, and hcp Co above bcc.", "r²SCAN leaves the 4f electron of trivalent Ce at the Fermi level, which can make an insulator a metal. A partly filled 4f shell has several states in r²SCAN, and a calculation can end in one that is up to 0.1 eV per atom above the lowest.", "r²SCAN can give a metal moments that are too large, or that the real one lacks, and can choose the wrong order."], "values": {"filled_shells": {"Ce 5d": {"electrons_per_atom": 2.2, "centre_eV": -3.22, "lower_mark_eV": -7.8, "upper_mark_eV": -0.8}, "Ce 4f": {"electrons_per_atom": 1.2, "centre_eV": -0.47, "lower_mark_eV": -2.6, "upper_mark_eV": 0.0}, "Ir 5d": {"electrons_per_atom": 8.1, "centre_eV": -3.45, "lower_mark_eV": -6.4, "upper_mark_eV": -1.4}, "Si 3p": {"electrons_per_atom": 2.7, "centre_eV": -4.83, "lower_mark_eV": -7.6, "upper_mark_eV": -1.3}}, "states_at_the_fermi_level_per_eV_per_atom": 0.62, "mean_states_per_eV_per_atom_in_ranges_from_the_fermi_level": {"−1.5 to 0 eV": 0.61, "−0.3 to 0 eV": 0.69, "0 to 0.3 eV": 0.36, "0 to 1.5 eV": 1.14}, "shares_at_the_fermi_level_percent": {"Ce 4f": 55, "Ir 5d": 20, "Si 3p": 9, "Ce 5d": 6, "the rest": 10}, "states_at_the_fermi_level_per_eV_per_atom_of_its_element": {"Ce 5d": 0.23, "Ce 4f": 2.02, "Ir 5d": 0.25, "Si 3p": 0.17}}, "structure": {"cell": {"a": 5.596, "c": 3.664}, "sites": [["Ce", "1a", 0, 0, 0], ["Ir", "3g", 0.5, 0, 0.5], ["Si", "2c", "1/3", "2/3", 0]], "relaxed_in": "r²SCAN", "starting_structure": "a calculated one from the Materials Project"}, "ground_state": {"method": "r²SCAN", "program": "our DFT code", "energy_above_hull_meV_per_atom": 63, "magnetic_order": "antiferromagnetic"}, "notes_on_the_results": {"notes": ["Within 1.5 eV of the Fermi level the density of states, per eV and atom and averaged over about 0.1 eV, is highest (3.32) at the upper end of that range. Within 1.5 eV of the Fermi level it is lowest (0.31) at +0.30 eV.", "The remaining notes are on the crystal's structure and ground state.", "Another structure of this formula, a measured one (COD 1008679) in space group Imma, lies 35 meV per atom below the crystal."]}, "run_times": {"this_property": ["Our DFT code, r²SCAN single point with density of states (24 atoms, 144 k-points, 800-point k-mesh for the density of states, spin-polarised): 5.1 min on 16 vCPUs (AMD EPYC)."]}}